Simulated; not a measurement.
{"formula": "K2Zr(NH2)6", "space_group": "R-3c", "property": "infrared spectrum", "method": {"name": "r²SCAN, from the harmonic vibrations at Γ and the Born charges", "program": "dft", "known_error": "In our tests of r²SCAN on 200 measured infrared and Raman lines of 41 crystals, half of the frequencies were within 1.6% and nine in ten within 7%, soft ones worst, but no intensity was compared with a measurement."}, "notes": ["By symmetry, the optical modes are 10A1g + 21Eg, seen in Raman spectra alone; 10A2u + 20Eu, seen in infrared spectra alone; and 10A1u + 11A2g, seen in neither.", "Only a few kinds of bond are examined in naming a mode's motion, so it may also stretch others.", "The lines are at their harmonic, transverse frequencies. Stability away from Γ wasn't calculated. Intensities are areas, averaged over directions and for a mole of the formula as it's written. A relative one has the largest as 100, and is null where symmetry forbids the line. Brackets give the direction of the field that is absorbed. Only the main shares of the kinetic energy are given.", "Harmonic stretches of bonds to H lie several per cent above the real ones.", "The remaining notes are on the crystal's structure and ground state.", "The gap in r²SCAN is typically 20 to 30% too narrow, by our tests."], "values": {"infrared_active_lines": 30, "strongest_line_cm-1": 436, "its_intensity_km_per_mol": 858, "total_intensity_km_per_mol": 6654, "highest_polar_longitudinal_frequency_cm-1": 3519, "lines": [{"frequency_cm-1": 56, "symmetry": "Eu (⊥ c)", "relative_intensity": 5, "raman_active": false, "kinetic_energy": "K 48%, N 46%"}, {"frequency_cm-1": 58, "symmetry": "Eg", "relative_intensity": null, "raman_active": true, "kinetic_energy": "K 45%, N 38%"}, {"frequency_cm-1": 62, "symmetry": "A1g", "relative_intensity": null, "raman_active": true, "kinetic_energy": "K 96%"}, {"frequency_cm-1": 65, "symmetry": "A2g", "relative_intensity": null, "raman_active": false, "kinetic_energy": "K 74%"}, {"frequency_cm-1": 66, "symmetry": "A2u (∥ c)", "relative_intensity": 71, "raman_active": false, "kinetic_energy": "N 49%, K 48%"}, {"frequency_cm-1": 70, "symmetry": "Eg", "relative_intensity": null, "raman_active": true, "kinetic_energy": "N 36%, Zr 33%, K 28%"}, {"frequency_cm-1": 90, "symmetry": "A1u", "relative_intensity": null, "raman_active": false, "kinetic_energy": "K 93%"}, {"frequency_cm-1": 93, "symmetry": "Eg", "relative_intensity": null, "raman_active": true, "kinetic_energy": "K 76%"}, {"frequency_cm-1": 100, "symmetry": "Eu (⊥ c)", "relative_intensity": 18, "raman_active": false, "kinetic_energy": "K 66%, Zr 18%"}, {"frequency_cm-1": 102, "symmetry": "A2u (∥ c)", "relative_intensity": 7, "raman_active": false, "kinetic_energy": "N 63%, K 21%", "motion": "shifts NH₂ groups"}, {"frequency_cm-1": 104, "symmetry": "Eg", "relative_intensity": null, "raman_active": true, "kinetic_energy": "N 52%, K 44%"}, {"frequency_cm-1": 104, "symmetry": "A2g", "relative_intensity": null, "raman_active": false, "kinetic_energy": "Zr 43%, N 35%, K 19%"}, {"frequency_cm-1": 110, "symmetry": "Eu (⊥ c)", "relative_intensity": 22, "raman_active": false, "kinetic_energy": "K 51%, N 47%"}, {"frequency_cm-1": 128, "symmetry": "A2g", "relative_intensity": null, "raman_active": false, "kinetic_energy": "N 81%", "motion": "shifts NH₂ groups"}, {"frequency_cm-1": 154, "symmetry": "Eu (⊥ c)", "relative_intensity": 5, "raman_active": false, "kinetic_energy": "N 88%", "motion": "shifts NH₂ groups"}, {"frequency_cm-1": 170, "symmetry": "Eg", "relative_intensity": null, "raman_active": true, "kinetic_energy": "N 89%", "motion": "shifts NH₂ groups"}, {"frequency_cm-1": 200, "symmetry": "A1g", "relative_intensity": null, "raman_active": true, "kinetic_energy": "N 91%", "motion": "shifts NH₂ groups"}, {"frequency_cm-1": 215, "symmetry": "A2u (∥ c)", "relative_intensity": 20, "raman_active": false, "kinetic_energy": "N 52%, Zr 32%, H 16%", "motion": "shifts NH₂ groups"}, {"frequency_cm-1": 222, "symmetry": "A1u", "relative_intensity": null, "raman_active": false, "kinetic_energy": "N 86%", "motion": "shifts NH₂ groups"}, {"frequency_cm-1": 235, "symmetry": "A2g", "relative_intensity": null, "raman_active": false, "kinetic_energy": "N 64%, Zr 18%, H 17%", "motion": "shifts NH₂ groups"}, {"frequency_cm-1": 239, "symmetry": "Eu (⊥ c)", "relative_intensity": 37, "raman_active": false, "kinetic_energy": "N 77%, Zr 18%", "motion": "shifts NH₂ groups"}, {"frequency_cm-1": 242, "symmetry": "Eg", "relative_intensity": null, "raman_active": true, "kinetic_energy": "N 71%, Zr 19%", "motion": "shifts NH₂ groups"}, {"frequency_cm-1": 251, "symmetry": "Eu (⊥ c)", "relative_intensity": 8, "raman_active": false, "kinetic_energy": "N 69%, H 23%", "motion": "shifts NH₂ groups"}, {"frequency_cm-1": 254, "symmetry": "A1g", "relative_intensity": null, "raman_active": true, "kinetic_energy": "N 79%, H 20%", "motion": "shifts NH₂ groups"}, {"frequency_cm-1": 259, "symmetry": "A1u", "relative_intensity": null, "raman_active": false, "kinetic_energy": "N 77%, H 23%", "motion": "shifts NH₂ groups"}, {"frequency_cm-1": 259, "symmetry": "Eg", "relative_intensity": null, "raman_active": true, "kinetic_energy": "N 81%, H 18%", "motion": "shifts NH₂ groups"}, {"frequency_cm-1": 411, "symmetry": "Eg", "relative_intensity": null, "raman_active": true, "kinetic_energy": "N 83%", "motion": "shifts NH₂ groups"}, {"frequency_cm-1": 417, "symmetry": "A2u (∥ c)", "relative_intensity": 67, "raman_active": false, "kinetic_energy": "N 71%", "motion": "shifts NH₂ groups"}, {"frequency_cm-1": 419, "symmetry": "Eg", "relative_intensity": null, "raman_active": true, "kinetic_energy": "N 69%, Zr 16%", "motion": "shifts NH₂ groups"}, {"frequency_cm-1": 432, "symmetry": "Eu (⊥ c)", "relative_intensity": 4, "raman_active": false, "kinetic_energy": "N 85%", "motion": "shifts NH₂ groups"}, {"frequency_cm-1": 436, "symmetry": "Eu (⊥ c)", "relative_intensity": 100, "raman_active": false, "kinetic_energy": "N 68%, H 16%, Zr 15%", "motion": "shifts NH₂ groups"}, {"frequency_cm-1": 447, "symmetry": "A2g", "relative_intensity": null, "raman_active": false, "kinetic_energy": "N 48%, H 45%", "motion": "stretches Zr–N"}, {"frequency_cm-1": 481, "symmetry": "Eg", "relative_intensity": null, "raman_active": true, "kinetic_energy": "H 93%", "motion": "turns NH₂ groups"}, {"frequency_cm-1": 484, "symmetry": "A2u (∥ c)", "relative_intensity": 76, "raman_active": false, "kinetic_energy": "H 86%", "motion": "turns NH₂ groups"}, {"frequency_cm-1": 498, "symmetry": "Eu (⊥ c)", "relative_intensity": 26, "raman_active": false, "kinetic_energy": "H 89%", "motion": "turns NH₂ groups"}, {"frequency_cm-1": 513, "symmetry": "A1u", "relative_intensity": null, "raman_active": false, "kinetic_energy": "N 65%, H 35%", "motion": "shifts NH₂ groups"}, {"frequency_cm-1": 531, "symmetry": "A1g", "relative_intensity": null, "raman_active": true, "kinetic_energy": "N 80%, H 20%", "motion": "shifts NH₂ groups"}, {"frequency_cm-1": 541, "symmetry": "Eg", "relative_intensity": null, "raman_active": true, "kinetic_energy": "H 87%", "motion": "turns NH₂ groups"}, {"frequency_cm-1": 549, "symmetry": "A1u", "relative_intensity": null, "raman_active": false, "kinetic_energy": "H 63%, N 37%", "motion": "turns NH₂ groups"}, {"frequency_cm-1": 549, "symmetry": "Eg", "relative_intensity": null, "raman_active": true, "kinetic_energy": "H 96%", "motion": "turns NH₂ groups"}, {"frequency_cm-1": 550, "symmetry": "Eu (⊥ c)", "relative_intensity": 27, "raman_active": false, "kinetic_energy": "H 96%", "motion": "turns NH₂ groups"}, {"frequency_cm-1": 553, "symmetry": "A1g", "relative_intensity": null, "raman_active": true, "kinetic_energy": "H 78%, N 21%", "motion": "turns NH₂ groups"}, {"frequency_cm-1": 561, "symmetry": "A2g", "relative_intensity": null, "raman_active": false, "kinetic_energy": "H 57%, N 29%", "motion": "turns NH₂ groups"}, {"frequency_cm-1": 569, "symmetry": "Eu (⊥ c)", "relative_intensity": 21, "raman_active": false, "kinetic_energy": "H 87%", "motion": "turns NH₂ groups"}, {"frequency_cm-1": 583, "symmetry": "Eg", "relative_intensity": null, "raman_active": true, "kinetic_energy": "H 92%", "motion": "turns NH₂ groups"}, {"frequency_cm-1": 596, "symmetry": "A2u (∥ c)", "relative_intensity": 49, "raman_active": false, "kinetic_energy": "H 96%", "motion": "turns NH₂ groups"}, {"frequency_cm-1": 600, "symmetry": "Eu (⊥ c)", "relative_intensity": 1, "raman_active": false, "kinetic_energy": "H 96%", "motion": "turns NH₂ groups"}, {"frequency_cm-1": 611, "symmetry": "A2g", "relative_intensity": null, "raman_active": false, "kinetic_energy": "H 93%", "motion": "turns NH₂ groups"}, {"frequency_cm-1": 618, "symmetry": "A1g", "relative_intensity": null, "raman_active": true, "kinetic_energy": "H 94%", "motion": "turns NH₂ groups"}, {"frequency_cm-1": 648, "symmetry": "A1u", "relative_intensity": null, "raman_active": false, "kinetic_energy": "H 93%", "motion": "turns NH₂ groups"}, {"frequency_cm-1": 668, "symmetry": "Eu (⊥ c)", "relative_intensity": 1, "raman_active": false, "kinetic_energy": "H 95%", "motion": "turns NH₂ groups"}, {"frequency_cm-1": 671, "symmetry": "Eu (⊥ c)", "relative_intensity": 61, "raman_active": false, "kinetic_energy": "H 97%", "motion": "turns NH₂ groups"}, {"frequency_cm-1": 691, "symmetry": "A1g", "relative_intensity": null, "raman_active": true, "kinetic_energy": "H 99%", "motion": "turns NH₂ groups"}, {"frequency_cm-1": 697, "symmetry": "Eg", "relative_intensity": null, "raman_active": true, "kinetic_energy": "H 98%", "motion": "turns NH₂ groups"}, {"frequency_cm-1": 716, "symmetry": "Eg", "relative_intensity": null, "raman_active": true, "kinetic_energy": "H 97%", "motion": "turns NH₂ groups"}, {"frequency_cm-1": 744, "symmetry": "A2g", "relative_intensity": null, "raman_active": false, "kinetic_energy": "H 98%", "motion": "turns NH₂ groups"}, {"frequency_cm-1": 783, "symmetry": "A1u", "relative_intensity": null, "raman_active": false, "kinetic_energy": "H 99%", "motion": "turns NH₂ groups"}, {"frequency_cm-1": 849, "symmetry": "A2u (∥ c)", "relative_intensity": 0, "raman_active": false, "kinetic_energy": "H 99%", "motion": "turns NH₂ groups"}, {"frequency_cm-1": 1531, "symmetry": "Eg", "relative_intensity": null, "raman_active": true, "kinetic_energy": "H 91%", "motion": "bends NH₂ groups"}, {"frequency_cm-1": 1540, "symmetry": "Eu (⊥ c)", "relative_intensity": 12, "raman_active": false, "kinetic_energy": "H 92%", "motion": "bends NH₂ groups"}, {"frequency_cm-1": 1553, "symmetry": "Eg", "relative_intensity": null, "raman_active": true, "kinetic_energy": "H 91%", "motion": "bends NH₂ groups"}, {"frequency_cm-1": 1559, "symmetry": "A2u (∥ c)", "relative_intensity": 2, "raman_active": false, "kinetic_energy": "H 91%", "motion": "bends NH₂ groups"}, {"frequency_cm-1": 1560, "symmetry": "Eu (⊥ c)", "relative_intensity": 26, "raman_active": false, "kinetic_energy": "H 92%", "motion": "bends NH₂ groups"}, {"frequency_cm-1": 1583, "symmetry": "A1u", "relative_intensity": null, "raman_active": false, "kinetic_energy": "H 92%", "motion": "bends NH₂ groups"}, {"frequency_cm-1": 1599, "symmetry": "A2g", "relative_intensity": null, "raman_active": false, "kinetic_energy": "H 91%", "motion": "bends NH₂ groups"}, {"frequency_cm-1": 1624, "symmetry": "A1g", "relative_intensity": null, "raman_active": true, "kinetic_energy": "H 92%", "motion": "bends NH₂ groups"}, {"frequency_cm-1": 3429, "symmetry": "A1g", "relative_intensity": null, "raman_active": true, "kinetic_energy": "H 95%", "motion": "stretches N–H symmetrically"}, {"frequency_cm-1": 3429, "symmetry": "A2g", "relative_intensity": null, "raman_active": false, "kinetic_energy": "H 95%", "motion": "stretches N–H symmetrically"}, {"frequency_cm-1": 3430, "symmetry": "Eu (⊥ c)", "relative_intensity": 5, "raman_active": false, "kinetic_energy": "H 96%", "motion": "stretches N–H symmetrically"}, {"frequency_cm-1": 3431, "symmetry": "Eu (⊥ c)", "relative_intensity": 23, "raman_active": false, "kinetic_energy": "H 96%", "motion": "stretches N–H symmetrically"}, {"frequency_cm-1": 3433, "symmetry": "A2u (∥ c)", "relative_intensity": 30, "raman_active": false, "kinetic_energy": "H 96%", "motion": "stretches N–H symmetrically"}, {"frequency_cm-1": 3435, "symmetry": "A1u", "relative_intensity": null, "raman_active": false, "kinetic_energy": "H 96%", "motion": "stretches N–H symmetrically"}, {"frequency_cm-1": 3435, "symmetry": "Eg", "relative_intensity": null, "raman_active": true, "kinetic_energy": "H 96%", "motion": "stretches N–H symmetrically"}, {"frequency_cm-1": 3437, "symmetry": "Eg", "relative_intensity": null, "raman_active": true, "kinetic_energy": "H 96%", "motion": "stretches N–H symmetrically"}, {"frequency_cm-1": 3512, "symmetry": "A2g", "relative_intensity": null, "raman_active": false, "kinetic_energy": "H 92%", "motion": "stretches N–H antisymmetrically"}, {"frequency_cm-1": 3513, "symmetry": "A1g", "relative_intensity": null, "raman_active": true, "kinetic_energy": "H 92%", "motion": "stretches N–H antisymmetrically"}, {"frequency_cm-1": 3513, "symmetry": "Eg", "relative_intensity": null, "raman_active": true, "kinetic_energy": "H 92%", "motion": "stretches N–H antisymmetrically"}, {"frequency_cm-1": 3514, "symmetry": "Eg", "relative_intensity": null, "raman_active": true, "kinetic_energy": "H 92%", "motion": "stretches N–H antisymmetrically"}, {"frequency_cm-1": 3516, "symmetry": "Eu (⊥ c)", "relative_intensity": 2, "raman_active": false, "kinetic_energy": "H 92%", "motion": "stretches N–H antisymmetrically"}, {"frequency_cm-1": 3516, "symmetry": "A2u (∥ c)", "relative_intensity": 22, "raman_active": false, "kinetic_energy": "H 92%", "motion": "stretches N–H antisymmetrically"}, {"frequency_cm-1": 3518, "symmetry": "Eu (⊥ c)", "relative_intensity": 29, "raman_active": false, "kinetic_energy": "H 92%", "motion": "stretches N–H antisymmetrically"}, {"frequency_cm-1": 3519, "symmetry": "A1u", "relative_intensity": null, "raman_active": false, "kinetic_energy": "H 92%", "motion": "stretches N–H antisymmetrically"}]}, "structure": {"cell": {"a": 6.521, "c": 32.473}, "sites": [["K", "12c", 0, 0, 0.1312], ["Zr", "6a", 0, 0, 0.25], ["N", "36f", 0.0198, 0.4677, 0.377], ["H", "36f", 0.0155, 0.2142, 0.0504], ["H", "36f", 0.0214, 0.4538, 0.6461]], "relaxed_in": "r²SCAN", "starting_structure": "a calculated one from the Materials Project"}, "ground_state": {"method": "r²SCAN", "program": "dft", "energy_above_hull_meV_per_atom": 0, "magnetic_order": "none"}, "notes_on_the_results": {"notes": ["The Born charges, as means over directions and each element's atoms, are 1.18 for K, 4.47 for Zr, −1.58 for N and 0.22 for H. A line's dipole needn't follow from the mean Born charges, since their principal values run from −2.35 to −0.99 for N."]}, "run_times": {"this_property": ["r²SCAN DFPT Γ-point phonons, permittivity and Born charges with their ground state (42 atoms, 36 k-points, further k-points of its own for the field's response): 92 s on 16 vCPUs (Intel Xeon)."]}}